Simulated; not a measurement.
{"formula": "CoMnPtO6", "space_group": "P-31c", "property": "magnetic ground state among collinear orders", "method": {"name": "r²SCAN+U (U = 2.3 eV on Co and 1.7 eV on Mn)", "program": "dft", "known_error": "On oxides and halides with a U in our tests, it told rightly whether a magnet has a net moment or is an antiferromagnet in 158 of 184, missed measured ordered moments by 0.3 μB on average, and gave an order to 10 of 11 that really have none. Its competing phases and elements may have used any of our builds. Put on one zero, their energies agreed within 0.13 meV per atom in nine of ten, but about one magnetic run in fifty ended in another state."}, "notes": ["The moments are spins alone, and a site's is that within a sphere whose radius is about 0.4 of its atom's shortest bond.", "The values with spin–orbit coupling rest on a further run, with no atom moved and the spins started along c. All the others leave it out.", "The polarisation is averaged over about 0.1 eV."], "caution": "Some of these results are doubtful; see the notes after them.", "values": {"magnetic_order": "ferromagnetic", "kind_of_order_is_decided_in_this_method": true, "net_moment_μB_per_formula_unit": 2.0, "magnetisation_T": 0.27, "site_moments_μB": {"Mn": 2.7, "Pt": -0.19, "O": -0.13}, "spin_polarisation_at_fermi_level_percent": 99, "whole_band_gap_of_the_insulating_spin_eV": 1.45, "with_spin_orbit": {"sizes_of_spin_moments_μB": {"Mn": 2.7, "Pt": 0.18}, "net_spin_moment_μB_per_formula_unit": 2.09}, "without_it_on_the_same_k_points": {"sizes_of_spin_moments_μB": {"Mn": 2.7, "Pt": 0.19}, "net_spin_moment_μB_per_formula_unit": 2.0}, "list_of_orders": [{"order": "parallel spins", "energy_meV_per_magnetic_atom": 0}, {"order": "parallel spins (1.4 μB on Co)", "energy_meV_per_magnetic_atom": 229}, {"order": "spins opposed in half of the Co–Mn pairs at 3.49 Å and none of the Co–Co pairs at 4.86 Å (1.2 μB on Co)", "energy_meV_per_magnetic_atom": 262}]}, "structure": {"cell": {"a": 4.864, "c": 8.283}, "sites": [["Co", "2c", "1/3", "2/3", 0.25], ["Mn", "2b", 0, 0, 0], ["Pt", "2d", "2/3", "1/3", 0.25], ["O", "12i", 0.0131, 0.344, 0.123]], "relaxed_in": "r²SCAN+U (U = 2.3 eV on Co and 1.7 eV on Mn)", "starting_structure": "a calculated one from the Alexandria database"}, "ground_state": {"method": "r²SCAN+U", "program": "dft", "energy_above_hull_meV_per_atom": 134}, "notes_on_the_results": {"notes": ["By their coarse meshes of k-points, the list's energies can be several meV off.", "This is the lowest state found from 23 collinear starts. The list's distances and energies, per Mn, are from rougher runs with fewer k-points, on the structure relaxed from parallel spins. With the two compared states relaxed and with the full k-points, the best other state (spins opposed in 1/3 of the Co–Mn pairs at 3.49 Å and 2/3 of Co–Co at 4.86 Å) lies 236 meV per Mn higher. The list leaves out further states, from +640 up.", "The electrons with a U may settle in several states, and this is the lowest that a search found in this cell. A run that starts from free atoms' orbitals, with high parallel spins, ends instead in another metallic state. That lies 14 meV per atom above the lowest state that a search of the orbitals finds, with both on a starting guess that a learned potential had relaxed and DFT hadn't.", "It is a half-metal, with its gap in the minority spin.", "The crystal comes out as a metal with its U, which suits insulators: a U favours moments, and an order of charges or orbitals that would open a gap can be missed."]}}